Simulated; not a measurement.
{"stack": "amorphous HfO₂ between TiN(111) electrodes with 5.2 more O per nm²", "model": "The clean cell has 276 atoms and an area of 116 Å², with sides of 10.8 and 10.8 Å. It repeats the electrode and the oxide with no vacuum, so it's a shorted capacitor with two interfaces, whose outer planes of metal are 18.9 Å apart. The electrode is 7 atomic planes of rock-salt TiN(111), ending in Ti. It has r²SCAN's lattice. The oxide has 6 O atoms beyond its formula for each interface. So thin a glass lies partly in layers along the electrodes. The Ti-ended electrode has taken more than the further oxygen, and has left three or four neutral O vacancies through the film, so this oxide is reduced, and most of its inner sites lie near one. The learned potential PET-MAD melted the oxide and cooled it over 19 ps to its bulk's density, with springs that kept the electrode whole and the layers from mixing. r²SCAN took one such stack, tried 56 local disturbances on it (none of the last round lowered it by over 0.06 eV), and relaxed its atoms and period. It is one model, and a real interface has many structures. A barrier comes from a straight line through the oxide's inner potentials, extended towards the metal, though in a glass they can bend. ", "method": "Plane-wave PAW DFT, with waves that fade out about a cutoff of 510 eV and end at 561, a shifted 2×2×1 k-mesh and 0.2 eV of Gaussian smearing, extrapolated to none. The meta-GGA r²SCAN relaxed all the atoms. The screened hybrid HSE06, the meta-GGA LAK and the GGA PBEsol are single points on its structures. Each functional's last run had a search for lower electronic states, and a free spin unless a note says otherwise. A hybrid gives the oxide the widest gap of these, and is the least suited to the metal. The edges of amorphous HfO₂ are the mean highest filled and lowest empty levels of 6 bulk cells of about 110 atoms. They lie in its bands' tails, lack spin–orbit coupling, and in HSE06 scatter by 0.10 and 0.05 eV. Learned potentials quenched those cells, which were picked from more for a low energy and a wide gap, and DFT relaxed them. The edges are lined up by the potential at the oxide's inner atoms, and followed along its slope to 2 Å from the metal's outer plane.", "known_errors": "Against 10 measured barriers for electrons, in stacks with stoichiometric interfaces, HSE06 was 1.34 eV off on average (42% of their size), mostly too low. That failed our check, as it did no better between like cases than predicting no change. Against 8 measured barriers for electrons, in stacks with oxidised interfaces, HSE06 was 0.80 eV off on average (25% of their size), mostly too low. That failed our check, as it did no better between like cases than predicting no change. A defect's shift of the barrier had the measured sign in 9 of 9 cases in HSE06, as a median over sites, though 7 of those medians were under 0.1 eV. No formation energy or size of a shift was checked.", "notes": ["In PBEsol the oxide's inner atoms hold a little charge at the Fermi level, in the tails of the electrode's states or in states of their own.", "With a free spin HSE06 makes a false magnet of this electrode (0.12 μB on its average atom), so its values here have no spin.", "The clean oxide has filled states of its own in its gap, 0.7 and 1.3 eV under the Fermi level in r²SCAN."], "barriers_from_the_fermi_level_eV": {"interface 1": {"electrons": {"HSE06": 0.58, "LAK": 0.39, "r²SCAN": 0.41, "PBEsol": 0.34}, "holes": {"HSE06": 4.97, "LAK": 4.19, "r²SCAN": 4.04, "PBEsol": 3.56}}, "interface 2": {"electrons": {"HSE06": 0.88, "LAK": 0.64, "r²SCAN": 0.65, "PBEsol": 0.54}, "holes": {"HSE06": 4.67, "LAK": 3.94, "r²SCAN": 3.79, "PBEsol": 3.35}}}, "rise_of_an_electron's_energy_towards_interface_2_eV_per_nm": {"HSE06": {"amorphous HfO₂": 0.2}, "LAK": {"amorphous HfO₂": 0.17}, "r²SCAN": {"amorphous HfO₂": 0.16}, "PBEsol": {"amorphous HfO₂": 0.14}}, "bader_electrons_gained_by_the_electrode_per_nm2_of_interface": {"HSE06": -10.43, "LAK": -10.39, "r²SCAN": -10.24, "PBEsol": -9.81}, "states_at_the_fermi_level_per_eV_and_oxide_atom_by_distance_from_interface_1": {"HSE06": {"2 Å": 0.068, "5 Å": 0.01, "7 Å": 0.003, "10 Å": 0.0, "12 Å": 0.001, "14 Å": 0.008, "17 Å": 0.069}, "LAK": {"2 Å": 0.099, "5 Å": 0.024, "7 Å": 0.016, "10 Å": 0.011, "12 Å": 0.016, "14 Å": 0.017, "17 Å": 0.096}, "r²SCAN": {"2 Å": 0.104, "5 Å": 0.025, "7 Å": 0.016, "10 Å": 0.009, "12 Å": 0.014, "14 Å": 0.019, "17 Å": 0.102}, "PBEsol": {"2 Å": 0.122, "5 Å": 0.038, "7 Å": 0.029, "10 Å": 0.031, "12 Å": 0.073, "14 Å": 0.066, "17 Å": 0.126}}, "bonds_from_the_electrode_to_the_oxide_in_r²SCAN": {"interface 1": {"Ti–O": {"per_nm2": 38.7, "mean_angstrom": 2.18}}, "interface 2": {"Ti–O": {"per_nm2": 38.7, "mean_angstrom": 2.19}}}, "structure_in_r²SCAN": {"lattice_angstrom": [[10.79, 0.0, 0.0], [0.415, 10.782, 0.0], [-0.33, 0.18, 26.082]], "atoms_angstrom": ["Ti 6.26 -4.00 0.06", "Ti 7.15 -1.05 0.05", "Ti 8.00 1.77 0.04", "Ti 8.87 4.63 0.01", "Ti 9.19 -3.32 -0.01", "Ti 10.12 -0.38 -0.03", "Ti 10.85 2.46 -0.01", "Ti 11.69 5.42 -0.05", "Ti 12.15 -2.52 -0.03", "Ti 12.90 0.40 -0.09", "Ti 13.76 3.16 -0.02", "Ti 14.64 6.17 -0.04", "Ti 15.08 -1.82 0.06", "Ti 15.83 1.03 -0.01", "Ti 16.67 3.94 0.08", "N 7.16 5.11 1.13", "N 7.55 -2.77 1.12", "N 8.43 0.10 1.13", "N 9.22 2.98 1.15", "N 10.05 5.85 1.13", "N 10.46 -2.07 1.09", "N 11.29 0.81 1.13", "N 12.11 3.70 1.09", "N 12.96 6.58 1.09", "N 13.37 -1.31 1.09", "N 14.18 1.52 1.11", "N 14.99 4.43 1.09", "N 15.44 -3.49 1.17", "N 16.30 -0.60 1.16", "N 17.10 2.23 1.13", "Ti 6.73 0.58 2.34", "Ti 7.55 3.45 2.33", "Ti 8.39 6.32 2.32", "Ti 8.82 -1.58 2.32", "Ti 9.64 1.29 2.30", "Ti 10.46 4.18 2.31", "Ti 10.88 -3.73 2.28", "Ti 11.71 -0.85 2.31", "Ti 12.53 2.01 2.30", "Ti 13.37 4.90 2.28", "Ti 13.78 -3.02 2.30", "Ti 14.61 -0.13 2.31", "Ti 15.44 2.73 2.30", "Ti 16.25 5.61 2.31", "Ti 16.70 -2.30 2.34", "N 6.32 -3.98 3.58", "N 7.15 -1.10 3.59", "N 7.98 1.78 3.59", "N 8.81 4.64 3.58", "N 9.22 -3.26 3.56", "N 10.05 -0.38 3.57", "N 10.88 2.49 3.57", "N 11.70 5.37 3.56", "N 12.12 -2.53 3.55", "N 12.95 0.34 3.57", "N 13.77 3.21 3.56", "N 14.61 6.09 3.56", "N 15.03 -1.80 3.57", "N 15.86 1.06 3.58", "N 16.69 3.92 3.58", "Ti 7.16 5.14 4.84", "Ti 7.56 -2.78 4.84", "Ti 8.40 0.11 4.85", "Ti 9.22 2.95 4.86", "Ti 10.03 5.84 4.83", "Ti 10.48 -2.05 4.84", "Ti 11.28 0.82 4.84", "Ti 12.12 3.68 4.84", "Ti 12.94 6.57 4.79", "Ti 13.38 -1.33 4.84", "Ti 14.19 1.53 4.86", "Ti 15.03 4.40 4.80", "Ti 15.44 -3.48 4.84", "Ti 16.27 -0.61 4.86", "Ti 17.09 2.25 4.86", "N 6.74 0.58 6.03", "N 7.56 3.45 6.06", "N 8.38 6.30 6.02", "N 8.82 -1.57 6.01", "N 9.62 1.30 6.05", "N 10.47 4.16 6.06", "N 10.87 -3.72 5.99", "N 11.68 -0.88 6.05", "N 12.54 2.03 6.05", "N 13.34 4.88 5.95", "N 13.79 -3.00 6.00", "N 14.62 -0.12 6.06", "N 15.44 2.72 6.03", "N 16.29 5.63 5.99", "N 16.70 -2.30 6.07", "Ti 6.33 -4.02 7.20", "Ti 7.19 -1.08 7.15", "Ti 7.95 1.77 7.21", "Ti 8.80 4.67 7.22", "Ti 9.18 -3.28 7.06", "Ti 9.99 -0.35 7.19", "Ti 10.87 2.47 7.17", "Ti 11.73 5.43 7.12", "Ti 12.17 -2.59 7.13", "Ti 12.93 0.32 7.12", "Ti 13.82 3.28 7.14", "Ti 14.58 6.04 7.03", "Ti 15.03 -1.79 7.19", "Ti 15.93 1.05 7.19", "Ti 16.63 3.96 7.14", "Hf 4.10 3.96 12.18", "O -4.12 11.88 19.91", "Hf -0.86 12.32 10.05", "O 4.41 -2.85 13.52", "O 4.60 3.84 15.70", "Hf -5.09 0.04 15.13", "O -2.61 -1.66 18.83", "O -0.53 8.56 16.11", "Hf 4.03 12.13 10.27", "O 10.60 7.72 13.42", "O 14.45 6.04 21.98", "Hf 8.45 0.43 23.22", "O 12.39 5.99 19.37", "O -8.18 3.76 13.78", "O 10.45 -2.93 21.18", "O -5.64 2.77 18.29", "O 2.97 -1.74 17.73", "Hf 4.96 -3.93 20.55", "Hf -2.08 9.71 16.84", "O -3.44 -1.26 14.89", "Hf 12.02 10.49 13.33", "O 4.27 6.63 15.70", "O 8.85 7.65 22.61", "O -5.67 5.03 19.75", "O 12.97 5.01 24.64", "O -5.24 -1.93 19.91", "Hf 6.74 -1.40 10.12", "O 9.29 1.42 24.80", "O 7.87 10.31 11.90", "Hf 1.93 6.81 21.26", "O 1.99 11.26 17.66", "Hf 1.53 7.09 12.16", "Hf 0.12 6.76 15.31", "O 7.07 -4.18 20.31", "O -1.43 5.66 14.78", "Hf 2.90 4.98 15.53", "O 2.32 2.84 16.42", "O 4.70 -3.69 18.27", "O -3.42 5.36 17.96", "O 10.07 10.20 22.00", "O -2.29 4.72 22.17", "Hf -1.84 15.45 16.43", "O -3.35 7.35 13.54", "O 10.44 10.32 17.91", "O 3.39 2.74 20.01", "O -0.94 4.66 19.86", "O 0.29 6.13 10.83", "O -1.01 6.12 17.39", "O 6.58 0.71 24.69", "O 15.82 7.26 8.32", "Hf 3.16 1.87 18.13", "O -5.68 5.20 13.41", "O 9.18 2.87 8.50", "Hf -1.92 3.14 20.86", "O 11.27 0.34 20.07", "O 6.98 3.20 16.72", "O 7.68 2.00 10.77", "O 11.86 2.83 19.00", "O 0.80 -2.11 18.98", "Hf -1.68 1.48 14.52", "O 3.11 7.84 10.90", "Hf -4.56 7.39 15.18", "Hf 12.56 1.92 20.90", "O -1.61 11.80 16.51", "O 8.13 -2.76 11.19", "Hf 1.25 4.48 10.13", "O 10.04 5.94 8.42", "O 14.27 0.03 24.80", "Hf 5.95 2.27 23.55", "O 4.92 1.60 22.02", "O 4.56 10.85 18.99", "O 10.50 -2.08 8.49", "Hf -4.18 5.97 12.25", "O 3.06 10.51 10.91", "O 6.31 2.40 8.41", "Hf 4.44 9.22 11.93", "Hf -2.17 -6.36 12.99", "O 0.59 -5.66 16.27", "Hf 3.34 9.53 23.35", "O -1.34 2.44 12.68", "O 2.73 5.39 11.34", "Hf 9.88 -1.35 19.94", "O 5.64 -0.73 8.43", "Hf 12.03 9.42 17.01", "O 8.12 5.04 11.20", "O 9.90 3.35 17.29", "O 12.88 -1.88 13.00", "Hf -5.76 -1.58 17.96", "Hf -0.26 1.54 18.06", "O 6.22 6.83 22.46", "O 11.33 -0.82 24.61", "O 4.22 0.97 16.11", "O 7.30 10.24 22.20", "O 5.32 10.56 13.35", "O 5.82 8.11 10.92", "Hf -1.32 6.34 21.16", "O 5.66 -2.12 24.93", "O 1.87 7.51 16.51", "O -12.74 14.22 14.72", "O 6.70 -5.75 8.45", "O 7.25 8.08 16.96", "O 10.51 -3.51 24.79", "O 2.69 11.88 13.16", "O 14.17 5.12 17.58", "O 5.04 9.13 22.47", "O 0.74 12.41 14.44", "Hf 4.00 6.41 9.78", "O 5.61 4.06 22.40", "O -4.12 5.48 15.63", "Hf -5.32 4.70 17.53", "O 0.50 8.61 11.07", "O 12.65 -4.41 8.56", "O 10.70 2.62 21.85", "Hf 5.15 -0.18 20.99", "O 8.46 0.11 8.72", "O -0.05 3.11 10.63", "O 1.46 -2.37 22.55", "Hf 10.28 -2.20 23.25", "Hf -4.49 3.68 14.44", "Hf -10.00 2.64 12.57", "Hf 5.33 3.07 20.45", "O -5.45 5.17 10.76", "O -6.09 -1.69 15.80", "O 5.19 13.20 13.48", "Hf -4.01 3.72 10.03", "O 7.15 3.63 24.74", "O 5.08 2.60 10.86", "Hf 7.04 8.51 23.20", "O 5.17 0.03 10.85", "O 0.30 4.54 12.86", "Hf 2.24 -0.64 19.55", "O 3.01 -2.95 20.14", "Hf 0.41 4.73 18.26", "Hf 3.11 2.01 14.80", "O 0.15 0.54 11.42", "O 2.81 0.04 21.49", "O 0.60 5.52 22.17", "O 7.23 3.38 19.73", "Hf 7.08 5.28 23.44", "Hf 8.39 -1.94 13.09", "Hf 9.92 7.46 9.85", "O 7.76 2.10 22.36", "Hf 7.13 1.83 18.23", "O 12.10 2.32 24.77", "Hf 11.46 3.80 23.34", "O -1.81 1.63 19.33", "Hf 1.45 9.90 9.84", "O -8.77 9.89 15.19", "O 2.05 6.57 14.16", "O 14.18 1.53 8.38", "O 6.87 10.76 17.26", "O -0.78 10.41 13.76", "O 12.87 -7.45 22.43", "Hf 14.55 4.64 23.37", "Hf 3.28 8.21 14.85", "O -8.34 2.87 11.10", "Hf -4.10 12.07 12.18", "Hf 2.62 -3.76 18.23", "Hf -2.52 7.05 18.57", "O 11.18 0.72 8.69", "O 12.15 3.73 8.31", "O 6.99 1.40 14.15", "O 13.24 -1.33 8.41", "O 7.70 -2.67 8.60", "O 14.98 4.54 8.41", "O 15.14 2.96 24.71", "O 13.60 -2.72 24.81", "O 7.93 6.50 24.81", "O 15.95 5.63 24.71", "O 8.47 -1.33 24.49", "O 10.13 4.33 24.80"]}, "run_times": ["relaxation with r²SCAN (276 atoms): 134 s on 16 vCPUs (AMD EPYC).", "single point with r²SCAN (276 atoms): 669 s on 32 vCPUs (AMD EPYC).", "single point with HSE06, 2 runs (276 atoms): 90 to 1,919 s each on one H200.", "single point with LAK (276 atoms): 884 s on 32 vCPUs (AMD EPYC).", "single point with PBEsol (276 atoms): 412 s on 32 vCPUs (AMD EPYC)."]}